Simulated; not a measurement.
{"formula": "Bi2W2O9", "space_group": "Pbcn", "property": "point defect", "of": {"defect": "Pb on Bi's site"}, "method": {"name": "r²SCAN supercell at one k-point, searched from several starting structures in PBEsol, relaxed in VASP, given its energies by single points in our DFT code, corrected for its size, and set against HSE06's band edges", "program": "VASP 6.6.1 for the supercells' structures, with our DFT code for their energies, our DFT code for the band edges and the permittivity, and pydefect 0.10.1 for the correction", "known_error": "Twenty-four acceptors' levels were 0.26 eV from measured ones on average, and mostly too deep; formation energies were 0.5 eV off for Schottky and Frenkel pairs, nearly all in halides, and a like calculation of neutral oxygen vacancies was 0.8 eV off. All those tests but the oxygen vacancies' had VASP's energies for the supercells, and not our DFT code's. The cells weren't relaxed again in our DFT code, which would usually change the energies only slightly. A capture's relaxation and emission peak are more sensitive to that."}, "notes": ["Charges from +1 to −1 were calculated, in a supercell of 208 atoms whose images lie 10.9 Å apart. There, at one mean-value k-point, away from Γ, VASP relaxed eight defect structures with PBEsol, and then, with r²SCAN, the best at each charge that the defect held. A relaxation stops, often at its first step in the second functional, once it is predicted to gain under 4 meV more in the first or 8 meV in the second, and that gain is counted. One that runs out of steps may have up to 50 meV left. The size correction (after Kumagai and Oba) uses a static permittivity of 31 to 56 by axis.", "Spin–orbit coupling is left out, and could move a level in the 6p shell of Pb by half an eV or more, though hardly one in its 6s shell.", "Only the nearest neighbours are listed, so longer bonds may be left out. In such a compound of Bi and W, HSE06's gap may be too wide as well as too narrow, and the levels' depths err with it. The edges' error also passes into the formation energies of charged states, and of those with a shallow or localised carrier."], "values": {"host_band_gap_eV": 3.57, "stable_charges": [1, -1], "transition_levels": [{"charges": "+1/-1", "above_valence_band_eV": 1.13, "below_conduction_band_eV": 2.44}], "formation_energy_with_fermi_level_at_valence_band_top_eV": {"+1": 0.3, "0": 1.56, "-1": 2.55}, "formation_energy_with_fermi_level_in_mid_gap_eV": 0.77, "growth_for_these_energies": {"favours_the_defect": "most", "chemical_potentials_from_elements_at_0_K_eV": {"Pb": -2.16, "Bi": -2.05}, "in_equilibrium_with": ["O₂ gas at 1000 K and 1 bar", "solid PbWO₄ from the Materials Project"]}, "capture_of_a_carrier": {"charge_before": 0, "captures": "electron", "zero_phonon_line_eV": 2.57, "relaxation_energy_eV": 0.88, "mean_phonon_energy_meV": 61, "huang_rhys_factor": 14.5, "classical_barrier_to_nonradiative_capture_eV": 0.82, "emission_peak_if_radiative_eV": 1.7, "emission_width_at_300_K_eV": 0.6}}, "structure": {"cell": {"a": 23.837, "b": 5.437, "c": 5.458}, "sites": [["Bi", "8d", 0.1963, 0.2282, 0.134], ["W", "8d", 0.0764, 0.2543, 0.6666], ["O", "4c", 0, 0.6911, 0.25], ["O", "8d", 0.0655, 0.0423, 0.4256], ["O", "8d", 0.0879, 0.4695, 0.9937], ["O", "8d", 0.1514, 0.1809, 0.7269], ["O", "8d", 0.2498, 0.0121, 0.414]], "relaxed_in": "r²SCAN", "starting_structure": "a measured one from the Crystallography Open Database"}, "ground_state": {"method": "r²SCAN", "program": "our DFT code", "energy_above_hull_meV_per_atom": 0, "magnetic_order": "none"}, "notes_on_the_results": {"notes": ["Aligned by the mean electrostatic potential, HSE06's valence-band top lies 0.51 eV below r²SCAN's, and its conduction-band bottom 0.33 eV above r²SCAN's, whose gap is 2.73 eV with the supercell's settings. These values leave out spin–orbit coupling, which narrows the ground state's gap by 0.09 eV. Unless it is said below, a deep level stays put while those edges move, so its depth changes by that edge's shift.", "The formation energies and levels are from single points in our DFT code with r²SCAN, at the same k-point, on the structures that VASP relaxed: the perfect cell's and the defect's at charges of +1, 0 and −1, and also as the trapped hole distorts it. The elements' energies are our DFT code's too, as the chemical potentials are. The structures, the spins, the orbitals that decide which states count and the relaxation that follows a capture are VASP's. So are r²SCAN's own gap and band edges above, and the energy by which the perfect crystal traps a carrier, which therefore compares only roughly with the energies here.", "The level (+1/−1) takes more than one electron at once (negative U), and there the charge 0 lies 0.13 eV higher.", "At a charge of −1, it has 7 O at 2.40 to 2.89 Å, where Bi had 7 O at 2.18 to 3.00 Å. At a charge of +1, it has 6 O at 2.16 to 2.34 Å, where Bi had 6 O at 2.18 to 2.52 Å.", "At a charge of 0 the defect can capture an electron from the conduction-band bottom, which frees 2.57 eV. The atoms then move, by 4.2 amu^½ Å in mass-weighted distance, and give 0.88 eV to phonons, so the emission peaks at 1.70 eV. Of that relaxation, 0.16 eV is the correction for the cell's size, mostly for the ions' polarisation beyond it. The motion and its forces are only those within the cell. By the forces that set off that motion, the phonons' mean energy is 61 meV, and so the Huang–Rhys factor is 14. That makes the band 0.54 eV wide at half its height in the cold, and 0.60 eV at 300 K. The two states' parabolas cross 0.82 eV up, which is the classical barrier to capture without light. Any error in HSE06's gap passes into these energies. This capture is at the level (0/−1), 0.99 eV above the valence-band top and 2.57 eV below the conduction-band bottom. That isn't among the levels above, since the state at a charge of 0 misses being stable by 0.13 eV where it comes nearest. In that state, with one unpaired electron and 53% of the atoms' spin on one Pb and two O, it has 6 O at 2.25 to 2.50 Å, where Bi had 6 O at 2.18 to 2.52 Å. Stiff modes rule the phonons' mean energy, so the Huang–Rhys factor is a lower bound. The electron is taken from its band's edge, though by this method it first traps itself in this crystal, by perhaps 0.20 eV, which would lower the zero-phonon line by as much. In our tests in GaN, this method's emission peaks were 0.15 to 0.9 eV too low.", "O₂ is taken as no richer than at 1000 K and 1 bar, and all else is at 0 K. With the Fermi level less than 1.02 eV below the conduction-band bottom its energy is below zero, so it would form until it had pushed the Fermi level back.", "The remaining notes are on the crystal's structure and ground state.", "Without spin–orbit coupling, a wide gap in r²SCAN of an oxide of Bi is typically within about 10% of the measured edge of absorption."]}, "run_times": {"this_property": ["Our DFT code, r²SCAN single point, 5 runs: from 34 s (52 atoms, 18 k-points) to 7.5 min (208 atoms, 1 k-point, charged cell) on 4 vCPUs, summing to 18 min.", "Our DFT code, r²SCAN single point (208 atoms, 1 k-point, spin-polarised): 6.1 min on 16 vCPUs (Intel Xeon).", "Our DFT code, HSE06 single point with band energies (52 atoms, 18 k-points, bands at 4 k-points): 5.3 min on 32 vCPUs (AMD EPYC).", "Our DFT code, r²SCAN single point with band energies (52 atoms, 30 k-points, bands at 4 k-points): 18 s on 16 vCPUs (AMD EPYC).", "Our DFT code, r²SCAN single point with band energies (52 atoms, 30 k-points, bands at 14 k-points): 2.1 min on 4 vCPUs (Intel Xeon).", "Our DFT code, r²SCAN DFPT Γ-point phonons, permittivity and Born charges with their ground state (52 atoms, 24 k-points, further k-points of its own for the field's response): 6.8 min on 16 vCPUs (AMD EPYC).", "pydefect, finite-size charge corrections, 17 runs: 3 to 16 s each on 4 vCPUs, summing to 94 s.", "Its runs, timed or not, include those on the perfect crystal, and any on an element, but not those behind its hull of competing phases."]}}